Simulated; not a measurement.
{"property": "capture of carriers at a defect's level", "host": "wurtzite ZnO", "formula": "ZnO", "space_group": "P6_3mc", "defect": "Ag on a site of Zn next to a vacancy of O", "symbol": "Ag_Zn–v_O", "level": "(+2/+1)", "series": ["Capture at the levels of Ag_Zn–v_O in wurtzite ZnO", "Capture at the (+2/+1) level of Ag_Zn in wurtzite ZnO, alone and with a neighbouring defect", "Capture at the (+2/+1) level of v_O in wurtzite ZnO, alone and with a neighbouring defect"], "method": "Every value is calculated by DFT, and not measured, in our plane-wave PAW DFT code. Each is under its method's name: the screened hybrid HSE06; DD-r²SCAN, which is r²SCAN with a share of 1/ε∞ = 0.229 of unscreened exact exchange; the middle-range hybrid HISS; or plain r²SCAN, whose gap is too narrow. The cell has 140 sites, on r²SCAN's lattice, with one mean-value k-point and smooth cutoffs centred on 510 eV (HSE06 and HISS) and 540 eV (DD-r²SCAN and r²SCAN). Each charge's start came from a search of many sites, shapes and spins in r²SCAN and HSE06, on an earlier build. HSE06 relaxed those starts. To find two states that a downhill path joins, one charge's structure is then given the other charge and relaxed. Each method relaxed both states at those spins, and followed each along the line through the minima, with closed shells kept unpolarised. Lower electronic states were searched for at both minima's structures, and not at the other points. The points take a looser SCF tolerance than the default, which moved a test's energy by under 0.2 meV. Where the carrier leaves its orbital on the defect, the difference of the two curves is extended as a straight line. Levels have Kumagai and Oba's correction (Phys. Rev. B 89, 195205), and count from that method's own band edges. The ions beyond the cell are added, as a second vibration that a point charge displaces, to the relaxation energies, Huang–Rhys factors, light, barriers and cross-sections. Cross-sections follow Alkauskas, Yan and Van de Walle (Phys. Rev. B 90, 075202), on each method's anharmonic curves. All take HSE06's electron–phonon coupling with the bands within 26 meV of the edge, uncorrected for the cell's charge, and a point charge's Sommerfeld factor at HSE06's harmonic mean mass. That analysis is by our own code. There is no spin–orbit coupling, dispersion term, vibrational entropy or narrowing of the gap by vibrations.", "lab_check": {"result": "This kind missed most of the marks that were set before it was compared with measurements. Only its levels passed. The figures are HSE06's, mostly for Si, Ge and GaN, and no gate oxide or silicon nitride was checked.", "levels": "Passed in HSE06 and DD-r²SCAN, and missed in the other two. 55 of 57 were found, and missed by 0.13 eV on average (10% of the gap), and by up to 0.67. DD-r²SCAN's missed by 0.13, HISS's by 0.18 and r²SCAN's by 0.28. Differences within a host missed by 0.14 eV, which is 90% of their mean size, though those over 0.2 eV had the right sign in 93% of pairs. The only three in oxides (Ga₂O₃ and ZnO) were all about 0.4 eV too shallow (34 to 71% of their depth). HSE06's gaps of GaN and AlN are 8% too narrow, and the other hybrids' 5 to 16% too wide. Oxides' gaps may be further off.", "relaxation_energies": "Missed. 20 were too large by 0.17 eV on average (53% of the measured mean), as an offset and not a factor, and the other hybrids' were larger still. In GaN about 0.07 eV of that comes from how the measured ones are defined. Changes within a host were good to 28%, and those over 0.1 eV had the right sign in 96% of pairs. Ten phonon energies were 37% too low, largely as they leave out the ions beyond the cell.", "light": "Missed. All 16 energies were too low, by 0.45 eV on average (17%; DD-r²SCAN's missed by 12% and HISS's by 11%) and by up to 1.3 in ZnO, though changes over 0.2 eV within a host all had the right sign. Ten widths in GaN were within 11% on average, but their order was unreliable.", "cross_sections": "Missed badly. 30 of 44 got a value. The 16 that release under three times their relaxation energy were off by a median factor of 10, and by up to 10⁵. The other 14 were off by a median factor of about 6,000, and by up to 10¹⁰ or more, nearly all too low, as were all 7 at attractive centres.", "barriers": "Missed. The cross-sections' own had a value for only 11, which missed by 0.02 eV on average, or as much as their size. Of the 16 classical barriers on the curves, 8 were under 0.1 eV, and the rest were 0.12 to 2.3 eV. So a high barrier or a small cross-section here doesn't show that the real capture is slow."}, "known_error": "A random sample, of 69 levels of 25 defects, was repeated in HSE06 in a cell about twice as large, at one k-point. In gaps over 2 eV the levels moved by 0.3% of the gap on average, the relaxation energies by 1.5% of their mean and the barriers by 5% of theirs. In narrower gaps those were 1.3%, 7% and 27%, the last mostly in a few cases. Cross-sections typically moved under twofold, but at worst by over 10⁵ (in Ge). By the later, fuller set of those repeats, about one in nine distances between the minima, and one in seven Huang–Rhys factors, moved by 10% or more. Searching 26 crossings in all coordinates changed their barriers by about 20% of their mean, and lowered 5 by over 0.1 eV. In a small cell, VASP's HSE06 repeated 172 sums of the two relaxation energies to 0.3% of their mean in the wider gaps, and to 0.5% in the narrower. In one more it ended in another electronic state, and was 55% higher. A barrier that rests on an extended curve is rough. Searching 61 defects again, with three times the random moves, found a lower state at 7 of their 183 stable charges (4%).", "definitions": "Q is the mass-weighted distance along the straight line from the higher charge's minimum (x = 0) to the lower's (x = 1). A charge's relaxation energy is its energy at the other's structure above its own minimum. Its phonon energy is from the cell's curvature along Q about that minimum, and its Huang–Rhys factor counts the phonons in its relaxation. A barrier on the curves is the least classical energy at which the two states meet, with the carrier at its band's edge. Tunnelling or a crossing off the line can make a real activation energy far lower, and a repulsive centre's field adds to it. Marcus's is (released − λ)²/4λ, for the mean relaxation energy λ, where the two are within twofold. A capture is inverted if it releases more than the final charge's relaxation energy. Light's energies are vertical ones, between the level and that band's edge. They're given where they lie in the gap and both charges keep the carrier on the defect, and don't show that it glows. A width is at half height, for a Gaussian. It takes one vibration along the line for all those in the cell, and so is narrower than they would give wherever soft and stiff ones both take part. A cross-section is for direct capture by many phonons alone, into one final structure, and is the coefficient over √(3kT/m), with the density-of-states mass. It leaves out capture through excited or hydrogen-like states, other vibrations, Auger capture and light, so a real one can be far larger. The carrier is taken to be in its band, though many oxides trap holes by themselves. A host's atom between the sites, with an empty site beside it, has sometimes just swung aside by about 1 Å, with its bonds whole. A small v is a vacancy.", "notes_with_values_in_HSE06_unless_they_name_another_method": ["Some of these results are doubtful; see the notes after them."], "band_gap_eV": {"HSE06": 2.54, "DD-r²SCAN": 3.35, "HISS": 3.46, "r²SCAN": 1.26}, "level_above_valence_band_eV": {"HSE06": 0.25, "DD-r²SCAN": 0.64, "HISS": 0.59, "r²SCAN": -0.45}, "distance_between_the_minima_u½Å": {"HSE06": 7.36, "DD-r²SCAN": 6.76, "HISS": 6.15, "r²SCAN": 8.73}, "longest_move_of_an_atom_Å": {"HSE06": 0.64, "DD-r²SCAN": 0.58, "HISS": 0.52, "r²SCAN": 0.77}, "part_of_each_relaxation_energy_from_ions_beyond_the_cell_eV": 0.21, "states": [{"charge": 2, "net_spin_μB": 1, "structure_in_HSE06": "One Ag lies 0.39 Å from a 4-fold site of Zn, with 3 O at 2.05 to 2.13 Å. A 4-fold site of O is empty, 2.28 Å from the Ag.", "relaxation_is_a_rough_one_from_an_extended_curve_in": "HSE06 and r²SCAN", "relaxation_energy_eV": {"HSE06": 0.81, "DD-r²SCAN": 0.81, "HISS": 0.94, "r²SCAN": 0.52}, "phonon_energy_meV": {"HSE06": 11, "DD-r²SCAN": 12, "HISS": 13, "r²SCAN": 8}, "Huang_Rhys_factor": {"HSE06": 59.0, "DD-r²SCAN": 54.0, "HISS": 57.0, "r²SCAN": 44.0}}, {"charge": 1, "net_spin_μB": 0, "structure_in_HSE06": "One Ag lies on a 4-fold site of Zn, with 3 O at 2.24 to 2.25 Å. A 4-fold site of O is empty, 1.68 Å from the Ag.", "relaxation_energy_eV": {"HSE06": 0.98, "DD-r²SCAN": 0.99, "HISS": 1.09, "r²SCAN": 0.79}, "phonon_energy_meV": {"HSE06": 13, "DD-r²SCAN": 13, "HISS": 15, "r²SCAN": 10}, "Huang_Rhys_factor": {"HSE06": 64.0, "DD-r²SCAN": 62.0, "HISS": 62.0, "r²SCAN": 59.0}}], "electron_capture": {"reaction": "Ag_Zn–v_O(+2) + e⁻ → Ag_Zn–v_O(+1)", "centre": "attractive", "energy_released_eV": {"HSE06": 2.3, "DD-r²SCAN": 2.71, "HISS": 2.87, "r²SCAN": 1.7}, "Marcus's_barrier_eV": {"HSE06": 0.55, "DD-r²SCAN": 0.91, "HISS": 0.85, "r²SCAN": 0.42}, "emitted_light_eV": {"HSE06": 1.32, "DD-r²SCAN": 1.72, "HISS": 1.78, "r²SCAN": 0.92}, "its_width_at_0_K_eV": {"HSE06": 0.33, "DD-r²SCAN": 0.34, "HISS": 0.37, "r²SCAN": 0.3}, "doubts_on_the_cross_section": "An attractive centre often captures much faster through its hydrogen-like states.", "direct_multiphonon_cross_section_at_300_K_cm²": {"HSE06": 1.2e-21, "DD-r²SCAN": "under 1e-24", "HISS": "under 1e-24", "r²SCAN": 7.4e-19}, "in_HSE06": {"coupling_eV_per_u½Å": 0.037, "coupling_taken_at": "Ag_Zn–v_O(+2)", "Sommerfeld_factor_at_300_K": 18.0, "coefficient_at_300_K_cm³_per_s": 2.8e-14, "cross_section_cm²": {"150 K": 9.9e-23, "450 K": 1.1e-20}, "its_activation_energy_near_300_K_eV": 0.13}}, "hole_capture": {"reaction": "Ag_Zn–v_O(+1) + h⁺ → Ag_Zn–v_O(+2)", "centre": "repulsive", "energy_released_eV": {"HSE06": 0.25, "DD-r²SCAN": 0.64, "HISS": 0.59, "r²SCAN": -0.45}, "barrier_rests_on_an_extended_curve_in": "DD-r²SCAN", "barrier_on_the_curves_eV": {"DD-r²SCAN": 0.02, "HISS": 0.04}, "Marcus's_barrier_eV": {"HSE06": 0.12, "DD-r²SCAN": 0.02, "HISS": 0.04, "r²SCAN": 0.46}, "absorbed_light_that_frees_the_carrier_eV": {"HSE06": 1.23, "DD-r²SCAN": 1.63, "HISS": 1.68, "r²SCAN": 0.34}, "direct_multiphonon_cross_section_at_300_K_cm²": {"HSE06": 7.6e-20, "DD-r²SCAN": 5.7e-18, "HISS": 1.6e-18, "r²SCAN": "under 1e-24"}, "its_range_among_the_hybrids_in_decades": 1.9, "in_HSE06": {"coupling_eV_per_u½Å": 0.0072, "coupling_taken_at": "Ag_Zn–v_O(+2)", "Sommerfeld_factor_at_300_K": 0.0015, "coefficient_at_300_K_cm³_per_s": 6.8e-13, "cross_section_cm²": {"150 K": 3.9e-22, "450 K": 6.5e-19}, "its_activation_energy_near_300_K_eV": 0.16}}, "agreement_between_methods": {"the_level_lies": {"in the gap's lower half": "HSE06, DD-r²SCAN and HISS", "outside the gap": "r²SCAN"}, "the_lower_barrier_on_the_curves_is": {"the hole's": "HSE06, DD-r²SCAN, HISS and r²SCAN"}, "the_electron's_capture_is": {"inverted": "HSE06, DD-r²SCAN, HISS and r²SCAN"}, "the_hole's_capture_is": {"not inverted": "HSE06, DD-r²SCAN, HISS and r²SCAN"}, "range_of_λ_among_the_hybrids_as_percent_of_its_mean": 13}, "atoms_in_HSE06": {"orbital_that_takes_the_carrier": "By Löwdin's projections at x = 0.5 and one k-point, which can make like atoms differ, it has 35% on Ag1 (mostly d), 28% on O3 (mostly p), 12% on O1 (mostly p) and 11% on O2 (mostly p), and 2% on the half of the atoms that is furthest from the defect.", "bonds_and_near_distances_that_change_most_Å_from_+2_to_+1": ["Zn1–Ag1 3.915 → 3.306", "Zn2–Ag1 3.928 → 3.320", "Zn3–Ag1 3.697 → 3.395", "O1–Ag1 2.045 → 2.245", "O2–Ag1 2.046 → 2.245", "O3–Ag1 2.127 → 2.245", "Zn6–O3 2.008 → 1.939", "O3–Zn5 2.005 → 1.938", "Zn4–O3 1.983 → 1.918"], "shortest_distances_between_a_vacancy's_neighbours_Å": ["Zn–Ag 3.70 → 3.40 (3.21 in the perfect crystal)", "Zn–Ag 3.91 → 3.31 (3.24 in the perfect crystal)", "Zn–Ag 3.93 → 3.32 (3.24 in the perfect crystal)", "Zn–Zn 3.98 → 3.93 (3.21 in the perfect crystal)", "Zn–Zn 4.00 → 3.90 (3.24 in the perfect crystal)", "Zn–Zn 3.99 → 3.93 (3.21 in the perfect crystal)"], "columns": "atom | place at x = 0, in Å from the defect's middle | move to x = 1, in Å | moments at x = 0 and 1, in μB | Bader charges likewise", "nearest_atoms": ["Ag1 | -0.96 0.56 0.23 | 0.55 -0.32 0.09 | 0.40 0.00 | 0.85 0.56", "O1 | -0.55 2.50 -0.27 | -0.06 -0.11 -0.05 | 0.13 0.00 | -1.20 -1.27", "O2 | -2.44 -0.77 -0.26 | 0.07 0.11 -0.05 | 0.13 0.00 | -1.20 -1.27", "O3 | -0.67 0.39 2.33 | 0.04 -0.02 0.22 | 0.25 0.00 | -1.14 -1.27", "Zn1 | 2.94 0.61 0.53 | -0.07 -0.02 0.00 | 0.00 0.00 | 1.26 1.25", "Zn2 | 0.95 -2.86 0.52 | -0.03 0.07 0.01 | 0.00 0.00 | 1.26 1.25", "Zn3 | 0.95 -0.56 -2.72 | -0.03 0.02 0.03 | 0.00 0.00 | 1.26 1.26", "Zn4 | 0.95 -0.56 2.97 | 0.02 -0.01 0.09 | 0.01 0.00 | 1.32 1.31", "Zn5 | -2.30 -0.58 2.99 | 0.03 0.03 0.01 | 0.00 0.00 | 1.32 1.31", "Zn6 | -0.64 2.28 3.00 | -0.01 -0.03 0.01 | 0.00 0.00 | 1.32 1.31"]}, "curves_in_HSE06": {"columns": "x | Q in u½Å | the cell's energy in eV above its own minimum, of Ag_Zn–v_O(+2) | of Ag_Zn–v_O(+1). Brackets mark a point that the curve leaves out, as one charge's electrons are changing their state there or before it, and a dash one that wasn't obtained.", "points": ["-1.54 | -11.33 | 2.627 | (4.097)", "-1.19 | -8.72 | 1.428 | 2.868", "-0.83 | -6.13 | 0.642 | 2.005", "-0.45 | -3.30 | 0.167 | 1.354", "0.00 | 0.00 | 0.000 | 0.772", "0.17 | 1.23 | 0.019 | 0.575", "0.33 | 2.45 | 0.075 | 0.393", "0.50 | 3.68 | 0.164 | 0.234", "0.67 | 4.90 | 0.282 | 0.108", "0.83 | 6.13 | 0.424 | 0.028", "1.00 | 7.36 | (0.543) | 0.000", "1.37 | 10.11 | (0.854) | 0.148", "1.75 | 12.91 | (1.316) | 0.592", "2.17 | 15.96 | – | 1.390", "2.61 | 19.22 | – | 2.634"]}, "host_crystal": {"primitive_cell_Å": ["3.2354 0.0000 0.0000", "-1.6177 2.8020 0.0000", "0.0000 0.0000 5.2115"], "supercell_matrix": [[2, 4, -1], [1, -3, -1], [-4, -3, -1]], "nearest_image_Å": 12.4, "means_over_directions_in_r²SCAN": {"optical_permittivity": 4.36, "static_permittivity": 9.08, "mean_longitudinal_optical_phonon_meV": 70}, "masses_of_one_band_and_valley_in_HSE06": {"electron": {"density_of_states": 0.25, "harmonic_mean": 0.25}, "hole": {"density_of_states": 1.7, "harmonic_mean": 0.7}}}, "notes_on_the_results": {"notes_with_values_in_HSE06_unless_they_name_another_method": ["In HSE06 and r²SCAN an atom moves by over 0.6 Å, so one straight vibration describes the change only roughly.", "In DD-r²SCAN the carrier changes its orbital on the defect between the minima. The curves keep to one orbital, so barriers beyond that change are less sure.", "In r²SCAN the level lies outside the gap, so one of the two charges would give up its carrier to a band."]}, "run_times": ["HSE06 relaxation and search for lower electronic states in our DFT code, 3 runs (139 atoms): 18 to 21 s each on one H100.", "HSE06 in our DFT code: both charges' relaxations, the points of both curves, and the searches for lower electronic states (139 atoms): 183 s on one H100.", "HSE06 relaxation of the perfect supercell, and band edges in the primitive cell, in our DFT code (140 atoms): 13 s on one H200.", "HSE06 electron–phonon couplings with the band edges in our DFT code (139 atoms): 113 s on one H100.", "DD-r²SCAN in our DFT code: both charges' relaxations, the points of both curves, and the searches for lower electronic states (139 atoms): 219 s on one H100.", "DD-r²SCAN relaxation of the perfect supercell, and band edges in the primitive cell, in our DFT code (140 atoms): 17 s on one H200.", "HISS in our DFT code: both charges' relaxations, the points of both curves, and the searches for lower electronic states (139 atoms): 224 s on one H100.", "HISS relaxation of the perfect supercell, and band edges in the primitive cell, in our DFT code (140 atoms): 26 s on one H200.", "r²SCAN in our DFT code: both charges' relaxations, the points of both curves, and the searches for lower electronic states (139 atoms): 820 s on 32 vCPUs (AMD EPYC 9755).", "r²SCAN relaxation of the perfect supercell, and band edges in the primitive cell, in our DFT code (140 atoms): 12 s on 32 vCPUs (AMD EPYC)."]}